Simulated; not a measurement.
{"fragment": "W(CH3)6", "formula": "WC6H18", "covered_by": "Cl*, 8 in the cell, or 6.4 a nm²", "face": "tetragonal WSi₂(112)", "about": "Part of a network of reactions for the thermal atomic layer deposition of WSi2 on itself. The slab was cut from the crystal at rev-vdW-DF2's lattice (a = 3.226, c = 7.858 Å), and is 8.4 Å thick, with its lowest 57% of atoms held and Si outermost. In rev-vdW-DF2 it had the lowest surface energy of 19 endings of 9 low-index faces that aren't polar, each in its smallest cell, at chemical potentials midway between those of the film's equilibria with its two neighbouring solids. In rev-vdW-DF2's tests of this slab with Cl, CO and an adatom, a finer k-mesh than the energies' moved an energy of adsorption by up to 0.005 eV (0.3%), a wider cell (where the site was the same) by 0.04 eV (2.4%), and more held layers by 0.09 eV (5.5%), where the percentages are of those energies' mean size. Its outer atoms shift off their symmetric places, in patterns that lie within 0.02 eV a cell of one another. The film is taken to be this form of the crystal, though it may grow in another, or be amorphous.", "method": "Plane-wave PAW DFT in our DFT code. rev-vdW-DF2 made the structures and vibrations, from starts that learned potentials proposed, and r²SCAN+rVV10, optB88-vdW and RPBE are single points on those structures. optB88-vdW is close kin to rev-vdW-DF2, so their agreement shows little. RPBE has no dispersion, so it binds large fragments too weakly, to the slab and to each other. A star marks what is adsorbed. Energies are electronic, with no zero-point energy unless they say so. PET-MAD ran with D3 dispersion. The slab is W24Si60, with its lowest 48 atoms held, in a cell of 1.24 nm² by 30 Å, with a dipole correction. Its k-mesh is 2×2 shifted for structures and 3×3 for energies, which are extrapolated from a Gaussian smearing of 0.2 eV. Each energy had a search for lower electronic states. rev-vdW-DF2's also tested for a magnet, and the other methods have spin only where it found one. In a bond or a structure the slab's atoms are marked (s) and the layer's (l), and z is from the slab's highest atom under the layer alone. Atoms count as bonded within 1.22 times the sum of their covalent radii plus 0.1 Å, and hollows of different stacking aren't told apart. Wavenumbers are with the slab held still, so by the reduced mass the stretch of a bond to one of its atoms is too low, by up to about half where that atom is much the lighter. The layer is held still too, so the stretch of a heavy atom's bond to one of its light atoms can be several times too low. The layer's copies are spectators, and whatever the equation names is added to them. Every structure has that same count, which stay whole on the slab but are arranged anew, and its energy is taken against the layer alone, as its own search arranged it, which needn't be the lowest way. What is added can squeeze the spectators into the rest of a small cell, which can cost more than on a wide face at this coverage. Only a metal atom that is added, bare or in a complex, may bond to spectators, and not if one of its ligands is their like. Any other bond to one counts as another species, and so as another step. Whether such a layer would form, or last at a process's temperature, isn't tested here.", "the_layer_alone_in_rev-vdW-DF2": {"copies_by_their_bonds": {"Cl to 1 Si": 6, "Cl to 1 Si and 1 W": 2}, "it_rebuilds_the_face": "It moves atoms of the slab by up to about 1.3 Å."}, "known_errors": ["Against 9 binding energies of H, O and small molecules on Ru, Rh and Ir, derived from measurements, the mean absolute error was 0.33 eV (29% of the mean size) in rev-vdW-DF2, 0.49 (43%) in r²SCAN+rVV10, 0.33 (29%) in optB88-vdW and 0.29 (25%) in RPBE. In rev-vdW-DF2, all of them were too strong. RPBE's error is mostly that of NH₃ and two alkanes, which it binds too weakly or not at all. In rev-vdW-DF2, 7 differences between them of over 0.2 eV (0.61 on average) were 25% off, and 100% had the right sign. So rev-vdW-DF2 missed our pass mark (0.2 eV and 25%, with differences under 50% off and 85% right in sign). Trends between faces are barely tested. No measured case had a halogen, a precursor or a large ligand, or was on Mo or a compound.", "In all 26 whole reactions that were checked against tabulated enthalpies (of metal halides, carbonyls and RuO₄), all four methods put the way from the gaseous precursor to the film too far uphill, by a mean 1.6 to 1.9 eV a molecule (47% to 57% of the mean size). Their spread doesn't show this error, and how it's shared among the steps is unknown.", "That check is of clean faces. Among spectators only two values were checked, water's binding among O on Ru and CO's barrier to burning among O on Rh (with 0.44 of a layer, against the measured 0.5), and the mean absolute error was 0.18 eV (20% of the mean size) in rev-vdW-DF2, 0.33 (37%) in r²SCAN+rVV10, 0.18 (21%) in optB88-vdW and 0.27 (30%) in RPBE. These are too few for a pass.", "A lower arrangement may exist. A fragment that is no step's reactant has seldom had such a start.", "Of 161 random states and tops on covered faces, a search twice as long from another seed found one lower by over 0.1 eV for 29 (18%), by 1.12 eV at most, and only a higher one for 25. It found one for 1 of the 2 that had none.", "In 14 random cases with no spin in the narrower cells, VASP's r²SCAN+rVV10 gave the saddles' heights over their two ends within 0.008 eV of this program's on average (1.0% of their mean size), and 0.04 eV at worst."], "search": "The learned potential PET-MAD relaxed 112 starts, and then 96 changes to the lowest. The starts brought the free molecule down onto the layer or into a hole in it, or took its poses from the clean face, so a lower form may lie behind a barrier. Some were set aside, as it broke up (11 starts); one of the slab's atoms left its site (3 starts). Another learned potential relaxed the lowest again. DFT relaxed 4 of the proposed structures.", "reaction": "W(CH3)6(g) → W(CH3)6*", "its_energy_eV": {"covered": {"rev-vdW-DF2": -0.43, "r²SCAN+rVV10": -0.47, "optB88-vdW": -0.62, "RPBE": 0.28, "range": "0.90 eV, 200% of their mean size (0.19 eV without RPBE)", "signs": "differ, but only by RPBE's"}, "clean": {"rev-vdW-DF2": -0.59, "r²SCAN+rVV10": -0.6, "optB88-vdW": -0.73, "RPBE": 0.37}}, "entrance": {"about": "A rough estimate of what it costs to get through the layer. PET-MAD pressed the molecule through the layer onto the slab and lifted it off in several ways, and DFT relaxed only the highest point of the lowest one or two, with the height of its centre held and springs that keep its bonds from stretching far, which can raise it. A point whose layer then moved by over 0.8 Å is passed over, so the easiest way in may be lower. It lay 2.4 Å from the slab. That is no saddle, it includes any rearranging of the layer, and the factor has no entropy. In rev-vdW-DF2 it takes 2.7 eV/Å to hold it there, so it's on a steep slope, and the top lies elsewhere.", "above_the_free_molecule_eV": {"rev-vdW-DF2": 1.88, "r²SCAN+rVV10": 1.72, "optB88-vdW": 1.86, "RPBE": 4.53, "range": "2.81 eV, 113% of their mean size (0.16 eV without RPBE)", "signs": "agree"}, "°C": [200, 300, 400], "log10_Boltzmann_factor": {"rev-vdW-DF2": [-20.0, -16.5, -14.1], "r²SCAN+rVV10": [-18.3, -15.1, -12.9], "optB88-vdW": [-19.8, -16.3, -13.9], "RPBE": [-48.3, -39.8, -33.9], "range": [30.0, 24.7, 21.0], "range_without_RPBE": [1.7, 1.4, 1.2]}}, "in_rev-vdW-DF2": {"bonded": "it lies clear of the slab", "bonded_on_the_clean_face": "no bond to the slab", "bonds_to_the_slab_Å": "none, and the nearest contact is 3.78 Å", "own_bonds_Å": {"W1–C2": 2.19, "W1–C6": 2.19, "W1–C10": 2.13, "W1–C14": 2.18, "W1–C18": 2.13, "W1–C22": 2.13}, "bader_charge_e": 0.0, "bader_charges_e": {"W1": 2.0, "C2": -0.27, "C6": -0.27, "C10": -0.38, "C14": -0.27, "C18": -0.37, "C22": -0.38}, "work_function_eV": {"the_layer_alone": 5.46, "with_it": 5.66}, "wavenumbers_cm-1": "14 23 28 45 55 64 73 112 120 144 207 208 211 216 224 230 287 289 361 363 395 433 436 488 490 493 539 574 601 611 632 647 671 724 725 730 807 809 811 1152 1157 1170 1177 1179 1218 1358 1365 1367 1374 1378 1382 1391 1394 1400 1416 1430 1430 2896 2902 2907 2910 2914 2917 2977 2979 2982 2987 2989 2996 3023 3025 3031 3036 3039 3051", "to_the_nearest_spectators_Å": ["H12–Cl(l) 2.81", "H23–Cl(l) 3.03", "H13–Cl(l) 3.17"], "structure_Å": "W1 0.00 0.00 4.82; C2 2.17 0.32 4.84; H3 2.55 1.08 5.53; H4 2.61 -0.65 5.11; H5 2.50 0.57 3.82; C6 0.23 2.16 5.07; H7 0.44 2.57 4.07; H8 1.02 2.50 5.75; H9 -0.73 2.58 5.41; C10 0.73 -1.34 3.33; H11 1.21 -0.84 2.48; H12 -0.19 -1.84 2.96; H13 1.41 -2.11 3.72; C14 0.47 0.24 6.93; H15 0.75 -0.75 7.35; H16 -0.47 0.55 7.42; H17 1.25 0.96 7.19; C18 -1.19 -1.48 5.76; H19 -1.80 -1.89 4.92; H20 -0.59 -2.31 6.17; H21 -1.88 -1.13 6.54; C22 -1.61 0.82 3.70; H23 -2.06 -0.06 3.19; H24 -1.36 1.56 2.93; H25 -2.38 1.25 4.36; Cl(l) -2.64 -2.82 1.98; Cl(l) -1.26 -0.51 0.30; Cl(l) 3.94 -2.90 1.98"}, "doubts": ["Some of these results are doubtful; see the notes after them."], "notes_on_the_results": {"doubts": ["W(CH3)6*, with the layer, moves an atom of the slab by about 1.35 Å, so it doesn't simply lie on the face as that was cut.", "In rev-vdW-DF2 1 of 4 starts of W(CH3)6* didn't stay as they were. The lowest of those became W(CH3)4* + 2 CH3*, 0.73 eV below the given state, which may be short-lived."]}, "run_times": ["a search for a fragment's layers with the learned potential PET-MAD (102 atoms): 2,910 s on 16 vCPUs (AMD EPYC).", "anneals by molecular dynamics, and relaxations with a learned potential, and not DFT (92 atoms): 104 s on one shared H100.", "relaxations with a learned potential, and not DFT, 2 runs (92 to 117 atoms): 2 to 3 s each on one shared H100.", "rev-vdW-DF2 relaxation of a slab in our DFT code, 8 runs (92 to 117 atoms): 60 to 900 s each on 16 vCPUs (AMD EPYC, Intel Xeon).", "rev-vdW-DF2 single point on a slab in our DFT code, with a search for lower electronic states, 7 runs (92 to 117 atoms): 25 to 583 s each on 16 vCPUs (AMD EPYC, Intel Xeon).", "a search for a fragment's poses with the learned potential PET-MAD (109 atoms): 964 s on 16 vCPUs (AMD EPYC).", "a search for a fragment's poses among spectators with the learned potential PET-MAD (117 atoms): 1,968 s on 16 vCPUs (AMD EPYC).", "r²SCAN+rVV10 single point on a slab in our DFT code, with a search for lower electronic states, 4 runs (92 to 117 atoms): 133 to 250 s each on 16 vCPUs (AMD EPYC, Intel Xeon).", "optB88-vdW single point on a slab in our DFT code, with a search for lower electronic states, 4 runs (92 to 117 atoms): 37 to 122 s each on 16 vCPUs (AMD EPYC, Intel Xeon).", "RPBE single point on a slab in our DFT code, with a search for lower electronic states, 4 runs (92 to 117 atoms): 40 to 72 s each on 16 vCPUs (AMD EPYC, Intel Xeon).", "rev-vdW-DF2 force constants of an adsorbate by finite differences in our DFT code, 5 runs (117 atoms): 406 to 1,351 s each on 16 vCPUs (AMD EPYC, Intel Xeon).", "rev-vdW-DF2 relaxation with a molecule's height held in our DFT code, with the learned potential PET-MAD choosing the steps, 2 runs (117 atoms): 236 to 411 s each on 16 vCPUs (Intel Xeon)."]}